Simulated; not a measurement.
{"step": "Sc(cyclo[CCHCHCHCH])CpCl* → ScCpCl* + cyclo[CCHCHCHCH]*", "abbreviations": {"Cp": "cyclopentadienyl, C5H5"}, "face": "ScSi(010)", "about": "Part of a network of reactions for the thermal atomic layer deposition of ScSi on itself. The slab was cut from the crystal at rev-vdW-DF2's lattice (a = 3.975, b = 9.870, c = 3.658 Å), and is 7.6 Å thick, with its lowest 50% of atoms held and Sc and Si outermost. In rev-vdW-DF2 it had the lowest surface energy of 26 endings of 9 low-index faces that aren't polar, each in its smallest cell, at chemical potentials midway between those of the film's equilibria with its two neighbouring solids. In rev-vdW-DF2's tests of this slab with Cl, CO and an adatom, a finer k-mesh than the energies' moved an energy of adsorption by up to 0.01 eV (0.6%), a wider cell (where the site was the same) by 0.007 eV (0.3%), and more held layers by 0.02 eV (1.1%), where the percentages are of those energies' mean size. Its low work function can bring the program's warning of density in the vacuum, but 7.5 Å more vacuum moved the energies of HN(CH₃)₂, CH₃ and Br by at most 0.001 eV (0.1% of their binding).", "method": "Plane-wave PAW DFT in our DFT code. rev-vdW-DF2 made the structures and vibrations, from starts that learned potentials proposed, and r²SCAN+rVV10, optB88-vdW and RPBE are single points on those structures. optB88-vdW is close kin to rev-vdW-DF2, so their agreement shows little, and RPBE has no dispersion, so it binds large fragments too weakly. A star marks what is adsorbed. Each fragment is alone in its cell on a clean face, where a film that grows is crowded and rough. Energies are electronic, with no zero-point energy unless they say so. The slab is Sc44Si44, with its lowest 44 atoms held, in a cell of 1.60 nm² by 27.5 Å, with a dipole correction. Its k-mesh is 2×2 shifted for structures and 2×2 shifted for energies, which are extrapolated from a Gaussian smearing of 0.2 eV. Each energy had a search for lower electronic states. rev-vdW-DF2's also tested for a magnet, and the other methods have spin only where it found one. Wavenumbers are with the slab held still, so by the reduced mass the stretch of a bond to one of its atoms is too low, by up to about half where that atom is much the lighter. Reactants and products are each at their lowest found, and apart, from runs that aren't among those timed here. Atoms count as bonded within 1.22 times the sum of their covalent radii plus 0.1 Å, and hollows of different stacking aren't told apart.", "search": "The learned potential PET-MAD began 32 scans, and refined the lowest, which it also tried at 24 other places. Another learned potential climbed from 32 copies of the lowest tops. DFT tried 3 of the lowest paths, and a lower one may exist. Moves between sites and conformers are taken to be faster than the step. One calculator jumped between all these structures, which is the likely cause of any warning on its trajectory's energy.", "known_errors": ["Against 15 barriers of small molecules on Ru, Rh, Ir and NiAl, derived from measurements (three are those of functionals that match molecular beams, one of them RPBE), the mean absolute error was 0.41 eV (46% of the mean size) in rev-vdW-DF2, 0.50 (55%) in r²SCAN+rVV10, 0.35 (39%) in optB88-vdW and 0.16 (18%) in RPBE. On average rev-vdW-DF2 put the 7 from the gas 0.56 eV (77%) too low, the 5 splittings on the surface 0.29 eV (31%) too low and the 3 recombinations 0.28 eV (22%) too high. In rev-vdW-DF2, 29 differences between them of over 0.2 eV (0.87 on average) were 58% off, and 86% had the right sign. So rev-vdW-DF2 missed our pass mark (0.2 eV and 25%, with differences under 50% off and 85% right in sign). RPBE met it. Trends between faces are barely tested. No measured case had a halogen, a precursor or a large ligand, or was on Mo or a silicide.", "In all 26 whole reactions that were checked against tabulated enthalpies (of metal halides, carbonyls and RuO₄), all four methods put the way from the gaseous precursor to the film too far uphill, by a mean 1.6 to 1.9 eV a molecule (47% to 57% of the mean size). Their spread doesn't show this error, and how it's shared among the steps is unknown.", "A random 162 steps were searched again on PET-MAD alone, about three times as hard and from another seed. In rev-vdW-DF2 its top was over 0.1 eV lower (about 14% of a typical barrier) in 24, and that much higher in 11. Only 10 of the lower ones were converged saddles that lead to the products, and those were at most 0.5 eV lower.", "As a test of the program alone, VASP made r²SCAN+rVV10 single points on the same structures for 1099 steps of smaller fragments without spin. Its barriers differed from our DFT code's by a mean 0.004 eV (0.6% of their mean size), and by at most 0.03."], "outcome": "The top is a saddle that was converged on DFT's forces, with a negative curvature along its mode. DFT relaxations from its two sides gave the structures before and after it. Those could stop at 0.05 eV/Å, so either may be a shelf and no true minimum. It's the highest point of a path of several stages, not all of which DFT followed.", "top_above_the_reactants_eV": {"rev-vdW-DF2": 1.24, "r²SCAN+rVV10": 1.41, "optB88-vdW": 1.18, "RPBE": 0.96, "range": "0.45 eV, 38% of their mean size (0.23 eV without RPBE)"}, "reaction_energy_eV": {"rev-vdW-DF2": 0.98, "r²SCAN+rVV10": 1.0, "optB88-vdW": 0.93, "RPBE": 0.63, "range": "0.37 eV, 42% of their mean size (0.07 eV without RPBE)", "signs": "agree"}, "rates": {"about": "By transition-state theory, at kT/h over the highest in free energy of the top and the two sides, with no tunnelling, diffusion or count of equivalent paths. Where two fragments meet, a constant is per site, and is to be multiplied by both coverages. The adsorbate's atoms vibrate harmonically on a rigid slab, with imaginary modes and those under 50 cm⁻¹ raised to that, which understates the entropy of what is loosely bound.", "°C": [200, 300, 400], "forward": {"rev-vdW-DF2_zero_point_change_to_the_top_eV": -0.03, "rev-vdW-DF2_prefactor_over_the_top_at_300_°C_per_s": "1.4e+13", "log10_rate_constant_per_s": {"rev-vdW-DF2": [0.2, 2.5, 4.1], "r²SCAN+rVV10": [-1.6, 1.0, 2.8], "optB88-vdW": [0.8, 3.0, 4.5], "RPBE": [3.2, 4.9, 6.2], "range": [4.8, 3.9, 3.4], "range_without_RPBE": [2.4, 2.0, 1.7]}}, "backward": {"rev-vdW-DF2_zero_point_change_to_the_top_eV": 0.0, "rev-vdW-DF2_prefactor_over_the_top_at_300_°C_per_s": "3.9e+12", "log10_rate_constant_per_s": {"rev-vdW-DF2": [9.8, 10.3, 10.6], "r²SCAN+rVV10": [8.2, 8.9, 9.5], "optB88-vdW": [9.9, 10.4, 10.7], "RPBE": [9.0, 9.6, 10.1], "range": [1.7, 1.5, 1.2], "range_without_RPBE": [1.7, 1.5, 1.2]}}}, "in_rev-vdW-DF2": {"apart": {"Sc(cyclo[CCHCHCHCH])CpCl*": "Sc to 3 Sc and 1 Si; C to 1 Sc (×4); C to 2 Sc; H to 1 Sc; Cl to 1 Sc", "ScCpCl*": "Sc to 4 Sc and 1 Si; C to 1 Sc (×2); H to 1 Sc; Cl to 1 Sc", "cyclo[CCHCHCHCH]*": "C to 2 Sc; C to 1 Sc (×4)"}, "along_the_path": {"before": {"eV_against_the_top_on_the_structures_mesh": -0.97, "parting_Sc1–C12_Å": 2.3, "bonded": "Sc to 4 Sc and 1 Si; C to 1 Sc (×3); H to 1 Sc; C to 2 Sc; Cl to 1 Sc"}, "top": {"eV_against_the_top_on_the_structures_mesh": 0.0, "parting_Sc1–C12_Å": 3.3, "bonded": "Sc to 3 Sc and 1 Si; C to 1 Sc (×5); C to 2 Sc; Cl to 1 Sc"}, "after": {"eV_against_the_top_on_the_structures_mesh": -0.04, "parting_Sc1–C12_Å": 4.22, "bonded": "Sc to 4 Sc and 1 Si; C to 2 Sc; C to 1 Sc (×4); Cl to 1 Sc"}}, "at_the_top": {"bonds_to_the_slab_Å": {"Sc1–Si(s)": [2.67], "Sc1–Sc(s)": [3.12, 3.38, 3.55], "C2–Sc(s)": [2.78], "C12–Sc(s)": [2.39, 2.63], "C13–Sc(s)": [2.61], "C15–Sc(s)": [2.53], "C17–Sc(s)": [2.51], "C19–Sc(s)": [2.54], "Cl21–Sc(s)": [2.54]}, "own_bonds_Å": {"Sc1–C2": 2.43, "Sc1–C4": 2.45, "C2–C4": 1.44, "Sc1–C6": 2.47, "C4–C6": 1.42, "Sc1–C8": 2.48, "C6–C8": 1.42, "Sc1–C10": 2.47, "C2–C10": 1.43, "C8–C10": 1.41, "C12–C13": 1.44, "C13–C15": 1.42, "C15–C17": 1.43, "C12–C19": 1.45, "C17–C19": 1.42, "Sc1–Cl21": 2.52}, "bader_charge_e": -1.33, "bader_charges_e": {"Sc1": 1.47, "C2": -0.28, "C4": -0.2, "C6": -0.13, "C8": -0.14, "C10": -0.14, "C12": -0.59, "C13": -0.15, "C15": -0.19, "C17": -0.18, "C19": -0.18, "Cl21": -0.77}, "work_function_eV": {"clean": 2.94, "with_it": 3.36}, "d_band_centre_of_the_bonded_atoms_when_clean_eV": 1.38, "largest_move_of_a_slab_atom_Å": 0.56, "wavenumbers_cm-1": "26 48 62 73 86 87 105 119 138 156 187 213 239 245 267 285 302 336 586 591 595 615 731 756 760 767 802 811 813 825 827 838 842 873 895 955 990 995 1015 1036 1041 1052 1088 1102 1131 1222 1251 1317 1319 1357 1378 1389 1402 1415 2894 3024 3034 3084 3106 3121 3121 3138 3149", "structure_Å": "Sc1 0.00 0.00 2.23; C2 -1.29 -1.99 2.75; H3 -1.52 -2.93 2.22; C4 -2.19 -0.88 2.88; H5 -3.13 -0.77 2.33; C6 -1.75 -0.09 3.97; H7 -2.20 0.85 4.30; C8 -0.60 -0.70 4.53; H9 -0.02 -0.32 5.37; C10 -0.32 -1.88 3.80; H11 0.51 -2.56 3.98; C12 2.79 -1.76 2.01; C13 4.15 -1.59 2.44; H14 4.71 -0.65 2.39; C15 4.72 -2.81 2.90; H16 5.73 -2.95 3.28; C17 3.69 -3.79 2.85; H18 3.77 -4.83 3.18; C19 2.54 -3.16 2.32; H20 1.57 -3.65 2.20; Cl21 0.06 2.47 2.68; Si(s) -0.43 0.21 -0.39; Sc(s) -0.82 -2.44 0.05; Sc(s) -0.14 2.89 0.18; Sc(s) 2.24 -0.43 0.10; Sc(s) 4.26 -3.29 0.46"}}, "notes": ["Whatever has over nine atoms other than H is in a wider cell than the rest. Each energy is taken against its own cell's clean slab."], "doubts": ["Some of these results are doubtful; see the notes after them."], "notes_on_the_results": {"doubts": ["On a rigid slab the saddle has no imaginary mode, so its lowest one is left out of the rates."]}, "run_times": ["a search for a fragment's poses with the learned potential PET-MAD (109 atoms): 1,086 s on 16 vCPUs (AMD EPYC).", "a search for a step's saddles with the learned potential PET-MAD (109 atoms): 3,674 s on 16 vCPUs (Intel Xeon).", "rev-vdW-DF2 search for a saddle and its ends in our DFT code, with the learned potential PET-MAD choosing the steps, 2 runs (109 atoms): 810 to 3,526 s each on 16 vCPUs (AMD EPYC).", "rev-vdW-DF2 relaxation of a slab in our DFT code (88 atoms): 95 s on 16 vCPUs (Intel Xeon).", "rev-vdW-DF2 single point on a slab in our DFT code, with a search for lower electronic states, 3 runs (88 to 109 atoms): 34 to 531 s each on 16 vCPUs (AMD EPYC, Intel Xeon).", "r²SCAN+rVV10 single point on a slab in our DFT code, with a search for lower electronic states, 2 runs (88 to 109 atoms): 115 to 173 s each on 16 vCPUs (AMD EPYC, Intel Xeon).", "optB88-vdW single point on a slab in our DFT code, with a search for lower electronic states, 2 runs (88 to 109 atoms): 45 to 49 s each on 16 vCPUs (AMD EPYC).", "RPBE single point on a slab in our DFT code, with a search for lower electronic states, 2 runs (88 to 109 atoms): 48 s each on 16 vCPUs (AMD EPYC, Intel Xeon).", "searches for saddles and their ends with a learned potential, and not DFT (109 atoms): 55 s on one shared H100.", "rev-vdW-DF2 force constants of an adsorbate by finite differences in our DFT code, 4 runs (109 atoms): 632 to 1,330 s each on 16 vCPUs (AMD EPYC, Intel Xeon)."]}